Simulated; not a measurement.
{"step": "AlI3* → AlI2* + I*", "covered_by": "Cu*, 32 in the cell, or 21.9 a nm²", "face": "θ-CuAl₂(001)", "about": "Part of a network of reactions for the thermal atomic layer deposition of CuAl2 on itself. The slab was cut from the crystal at rev-vdW-DF2's lattice (a = 6.044, c = 4.870 Å), and is 7.1 Å thick, with its lowest 55% of atoms held and Al outermost. In rev-vdW-DF2 it had the lowest surface energy of 29 endings of 9 low-index faces that aren't polar, each in its smallest cell, at chemical potentials midway between those of the film's equilibria with its two neighbouring solids. In rev-vdW-DF2's tests of this slab with Cl, CO and an adatom, a finer k-mesh than the energies' moved an energy of adsorption by up to 0.07 eV (5.8%), a wider cell (where the site was the same) by 0.02 eV (1.8%), and more held layers by 0.10 eV (8.0%), where the percentages are of those energies' mean size. The film is taken to be this form of the crystal, though it may grow in another, or be amorphous.", "method": "Plane-wave PAW DFT in our DFT code. rev-vdW-DF2 made the structures and vibrations, from starts that learned potentials proposed, and r²SCAN+rVV10, optB88-vdW and RPBE are single points on those structures. optB88-vdW is close kin to rev-vdW-DF2, so their agreement shows little. RPBE has no dispersion, so it binds large fragments too weakly, to the slab and to each other. A star marks what is adsorbed. Energies are electronic, with no zero-point energy unless they say so. PET-MAD ran with D3 dispersion. The slab is Al64Cu24, with its lowest 48 atoms held, in a cell of 1.46 nm² by 27.5 Å, with a dipole correction. Its k-mesh is 3×3 for structures and 3×3 for energies, which are extrapolated from a Gaussian smearing of 0.2 eV. Each energy had a search for lower electronic states. rev-vdW-DF2's also tested for a magnet, and the other methods have spin only where it found one. In a bond or a structure the slab's atoms are marked (s) and the layer's (l), and z is from the slab's highest atom under the layer alone. Atoms count as bonded within 1.22 times the sum of their covalent radii plus 0.1 Å, and hollows of different stacking aren't told apart. Wavenumbers are with the slab held still, so by the reduced mass the stretch of a bond to one of its atoms is too low, by up to about half where that atom is much the lighter. The layer is held still too, so the stretch of a heavy atom's bond to one of its light atoms can be several times too low. The layer serves as the surface. Its atoms stay near their places in the lowest arrangement found in which all touch the slab, and none of the slab's moves by over about 1.8 Å. Each energy is taken against that layer alone. Whatever the equation names is added to the whole layer. Whether such a layer would form, or last at a process's temperature, isn't tested here. Each reactant and product is at its lowest found, in a cell of its own with the whole layer.", "the_layer_alone_in_rev-vdW-DF2": {"copies_by_their_bonds": {"Cu to 2 Al": 9, "Cu to 4 Al and 1 Cu": 8, "Cu to 1 Al": 6, "Cu to 3 Al": 5, "Cu to 7 Al and 1 Cu": 2, "Cu to 6 Al and 1 Cu": 1, "Cu to 6 Al and 2 Cu": 1}, "contacts_of_bonding_length_between_copies": {"Cu–Cu": 73}, "it_rebuilds_the_face": "It moves atoms of the slab by up to about 1.6 Å."}, "search": "The learned potential PET-MAD began 18 scans and 40 guesses with the bonds half made, and refined the lowest. DFT tried 3 of its lowest paths, and a lower one may exist. Moves between sites are taken to be faster than the step.", "known_errors": ["Against 15 barriers of small molecules on Ru, Rh, Ir and NiAl, derived from measurements (three are those of functionals that match molecular beams, one of them RPBE), the mean absolute error was 0.41 eV (46% of the mean size) in rev-vdW-DF2, 0.50 (55%) in r²SCAN+rVV10, 0.35 (39%) in optB88-vdW and 0.16 (18%) in RPBE. On average rev-vdW-DF2 put the 7 from the gas 0.56 eV (77%) too low, the 5 splittings on the surface 0.29 eV (31%) too low and the 3 recombinations 0.28 eV (22%) too high. In rev-vdW-DF2, 29 differences between them of over 0.2 eV (0.87 on average) were 58% off, and 86% had the right sign. So rev-vdW-DF2 missed our pass mark (0.2 eV and 25%, with differences under 50% off and 85% right in sign). RPBE met it. Trends between faces are barely tested. No measured case had a halogen, a precursor or a large ligand, or was on Mo or a silicide.", "In all 26 whole reactions that were checked against tabulated enthalpies (of metal halides, carbonyls and RuO₄), all four methods put the way from the gaseous precursor to the film too far uphill, by a mean 1.6 to 1.9 eV a molecule (47% to 57% of the mean size). Their spread doesn't show this error, and how it's shared among the steps is unknown.", "That check is of clean faces. Among spectators only two values were checked, water's binding among O on Ru and CO's barrier to burning among O on Rh (with 0.44 of a layer, against the measured 0.5), and the mean absolute error was 0.18 eV (20% of the mean size) in rev-vdW-DF2, 0.33 (37%) in r²SCAN+rVV10, 0.18 (21%) in optB88-vdW and 0.27 (30%) in RPBE. These are too few for a pass.", "A lower arrangement may exist. A fragment that is no step's reactant has seldom had such a start.", "Of 161 random states and tops on covered faces, a search twice as long from another seed found one lower by over 0.1 eV for 29 (18%), by 1.12 eV at most, and only a higher one for 25. It found one for 1 of the 2 that had none.", "In 14 random cases with no spin in the narrower cells, VASP's r²SCAN+rVV10 gave the saddles' heights over their two ends within 0.008 eV of this program's on average (1.0% of their mean size), and 0.04 eV at worst."], "outcome": "In DFT a rough band between a minimum of the reactants and one of the products showed no saddle above both, so the top is the highest minimum on it.", "top_above_the_free_molecule_eV": {"covered": {"r²SCAN+rVV10": -3.9, "optB88-vdW": -2.24, "RPBE": -0.68, "signs": "agree"}, "clean": {"rev-vdW-DF2": -2.08, "r²SCAN+rVV10": -1.95, "optB88-vdW": -2.14, "RPBE": -1.04}}, "rise_of_the_top_from_the_clean_face_eV": {"r²SCAN+rVV10": -1.96, "optB88-vdW": -0.09, "RPBE": 0.36, "signs": "differ, but only by RPBE's"}, "in_rev-vdW-DF2": {"apart": {"I*": "I to 3 Cu"}, "along_the_path": {"before": {"eV_against_the_top_on_the_structures_mesh": 0.0, "parting_Al1–I4_Å": 2.88, "bonded": "Al to 4 Cu; I to 2 Cu (×3)"}, "top": {"eV_against_the_top_on_the_structures_mesh": 0.0, "parting_Al1–I4_Å": 2.88, "bonded": "Al to 4 Cu; I to 2 Cu (×3)"}, "after": {"eV_against_the_top_on_the_structures_mesh": -0.4, "parting_Al1–I4_Å": 4.16, "bonded": "Al to 1 Al and 5 Cu; I to 2 Cu; I to 3 Cu (×2)"}}, "at_the_top": {"bonds_to_the_slab_Å": {"Al1–Cu(l)": [2.46, 2.49, 2.64, 2.77], "I2–Cu(l)": [2.67, 2.7], "I3–Cu(l)": [2.68, 2.71], "I4–Cu(l)": [2.71, 2.72]}, "own_bonds_Å": {"Al1–I2": 2.9, "Al1–I3": 2.83, "Al1–I4": 2.88}, "bader_charge_e": 0.15, "bader_charges_e": {"Al1": 1.42, "I2": -0.42, "I3": -0.43, "I4": -0.42}, "work_function_eV": {"the_layer_alone": 4.59, "with_it": 4.53}, "wavenumbers_cm-1": "20 29 48 49 57 61 79 84 98 161 185 261", "structure_Å": "Al1 0.00 0.00 2.96; I2 0.32 -2.43 4.51; I3 -2.33 0.80 4.34; I4 2.30 1.20 4.21; Cu(l) -1.83 1.79 1.90; Cu(l) 0.34 1.09 0.75; Cu(l) 0.12 -1.57 1.07; Cu(l) 2.42 -0.23 1.92; Cu(l) -0.77 -3.68 2.41; Cu(l) 1.79 -2.87 2.28; Cu(l) -3.82 -0.06 2.24; Cu(l) 1.92 2.62 1.92"}}, "notes": ["AlI3* has no energy on this layer, as no state was found in which both stay whole.", "The clean face's top is no saddle.", "Past the top further bonds part, to give AlI* + 2 I*, so the path doesn't end at the equation's products."], "doubts": ["Some of these results are doubtful; see the notes after them."], "notes_on_the_results": {"doubts": ["I* moves distant atoms of the slab or the layer by up to 1.12 Å, so its energy may include a change of the face itself.", "The top moves distant atoms of the slab or the layer by up to 0.86 Å, so its energy may include a change of the face itself.", "The layer itself may not last. In rev-vdW-DF2 a structure of it in which one of the slab's atoms left its site lay 0.98 eV lower, and was set aside."]}, "run_times": ["a search for a fragment's layers with the learned potential PET-MAD (123 atoms): 3,510 s on 16 vCPUs (AMD EPYC).", "anneals by molecular dynamics, and relaxations with a learned potential, and not DFT (120 atoms): 101 s on one shared H100.", "relaxations with a learned potential, and not DFT (120 atoms): 2 s on one shared H100.", "rev-vdW-DF2 relaxation of a slab in our DFT code, 4 runs (120 atoms): 137 to 275 s each on 32 vCPUs (AMD EPYC).", "rev-vdW-DF2 single point on a slab in our DFT code, with a search for lower electronic states, 6 runs (120 to 124 atoms): 61 to 644 s each on 16 vCPUs (AMD EPYC, Intel Xeon).", "a search for a fragment's poses with the learned potential PET-MAD (124 atoms): 1,585 s on 16 vCPUs (AMD EPYC).", "a search for a step's saddles with the learned potential PET-MAD (124 atoms): 1,301 s on 16 vCPUs (AMD EPYC).", "rev-vdW-DF2 search for a saddle and its ends in our DFT code, with the learned potential PET-MAD choosing the steps (124 atoms): 5,123 s on 32 vCPUs (AMD EPYC).", "r²SCAN+rVV10 single point on a slab in our DFT code, with a search for lower electronic states, 3 runs (120 to 124 atoms): 214 to 633 s each on 16 vCPUs (AMD EPYC, Intel Xeon).", "optB88-vdW single point on a slab in our DFT code, with a search for lower electronic states, 3 runs (120 to 124 atoms): 73 to 423 s each on 16 vCPUs (AMD EPYC, Intel Xeon).", "RPBE single point on a slab in our DFT code, with a search for lower electronic states, 3 runs (120 to 124 atoms): 114 to 283 s each on 16 vCPUs (Intel Xeon).", "rev-vdW-DF2 force constants of an adsorbate by finite differences in our DFT code (124 atoms): 821 s on 16 vCPUs (AMD EPYC).", "rev-vdW-DF2 relaxation of a slab in our DFT code (120 atoms): 477 s on 16 vCPUs (AMD EPYC)."]}